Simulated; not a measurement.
{"material": "amorphous Zr₃₇Al₃₄Ta₂₉ oxide", "nominal_atomic_percent": {"Al": 11.43, "O": 66.39, "Ta": 9.75, "Zr": 12.44}, "how_its_cells_were_made": "The learned potential PET-MAD-S 1.6 cooled 6 melts of about 102 atoms (starting temperature 4100 to 4500 K) at 89 to 99 K/ps, with its pressure corrected to DFT's, to 45% of their starting temperature, and then to 300 K in a few ps. VASP, in r²SCAN+rVV10 without spin, then relaxed each glass's atoms and volume at 0 K. Springs kept the hot anions from pairing. So fast a quench leaves more disorder than a real glass has, and the composition may really crystallise or unmix.", "cell": "Number 3 of 6. One cell's values scatter about the glass's.", "atoms_in_the_cell": {"Al": 12, "O": 67, "Ta": 10, "Zr": 12}, "structure": {"method": "A learned potential's quench, last relaxed in r²SCAN+rVV10 by our DFT code.", "cubic_cell_side_angstrom": 10.711, "positions_angstrom": {"Al": [[9.48, 5.55, 10.23], [6.89, 3.59, 4.42], [3.94, 3.38, 0.08], [4.31, 6.29, 10.54], [0.11, 0.91, 2.03], [5.36, 7.18, 2.87], [9.36, 1.05, 4.86], [1.61, 2.34, 5.63], [2.53, 2.41, 2.75], [2.76, 10.34, 3.47], [8.31, 2.26, 2.15], [8.38, 3.36, 6.75]], "O": [[6.53, 8.73, 7.69], [4.47, 7.34, 1.38], [6.77, 6.22, 2.64], [8.9, 10.08, 4.27], [0.4, 5.04, 10.54], [4.03, 0.74, 3.93], [2.38, 9.37, 4.87], [7.32, 3.14, 8.14], [3.9, 2.44, 1.62], [7.43, 0.82, 9.37], [8.34, 4.23, 10.31], [8.76, 9.53, 8.58], [10.67, 9.06, 10.17], [3.26, 7.66, 9.92], [2.98, 9.13, 2.27], [2.71, 5.91, 6.49], [5.35, 4.44, 3.91], [6.52, 2.61, 1.19], [1.39, 3.17, 1.72], [4.56, 3.45, 6.42], [4.16, 5.74, 8.69], [7.18, 6.01, 8.16], [3.86, 8.37, 7.01], [5.41, 3.5, 9.75], [8.33, 0.54, 6.54], [7.56, 7.92, 5.46], [1.0, 3.71, 6.42], [6.08, 6.39, 10.41], [9.32, 4.78, 7.07], [1.69, 0.83, 2.77], [3.31, 4.97, 0.52], [10.46, 5.12, 2.56], [9.51, 7.2, 6.81], [8.91, 5.93, 4.64], [5.56, 9.04, 10.09], [4.17, 7.1, 4.23], [7.98, 9.06, 0.54], [2.88, 1.2, 6.31], [5.71, 10.38, 5.87], [7.06, 4.39, 6.0], [1.33, 7.08, 1.52], [0.41, 1.04, 5.42], [0.91, 6.61, 8.2], [2.98, 10.4, 10.3], [6.03, 8.71, 3.51], [7.39, 0.82, 2.7], [1.6, 8.85, 8.06], [2.66, 3.06, 4.37], [8.53, 2.6, 5.21], [5.19, 10.41, 1.51], [1.0, 0.76, 8.17], [9.06, 6.48, 0.99], [8.75, 1.81, 0.47], [6.0, 2.07, 4.52], [10.45, 9.36, 6.51], [2.79, 2.58, 9.74], [7.95, 3.84, 2.95], [9.23, 7.04, 9.31], [0.41, 8.71, 3.24], [5.68, 6.31, 6.23], [9.77, 10.21, 1.68], [8.84, 7.83, 2.95], [5.54, 1.26, 7.6], [0.39, 1.02, 0.25], [0.73, 6.94, 4.99], [2.45, 5.47, 3.23], [9.76, 1.77, 3.09]], "Ta": [[7.02, 10.61, 7.59], [4.11, 9.13, 0.51], [7.27, 2.74, 10.1], [8.56, 5.72, 2.75], [2.88, 7.16, 8.01], [1.82, 1.03, 9.77], [1.3, 5.03, 1.47], [4.76, 1.47, 5.89], [7.79, 6.22, 6.36], [10.37, 8.32, 8.3]], "Zr": [[5.62, 4.57, 7.83], [5.48, 8.3, 5.68], [5.43, 1.37, 2.51], [7.1, 7.75, 9.56], [1.55, 10.22, 6.51], [2.09, 7.51, 3.47], [9.1, 10.57, 10.39], [3.77, 4.95, 4.82], [10.33, 8.19, 1.4], [0.45, 5.56, 6.49], [9.71, 8.22, 4.86], [7.68, 9.55, 2.66]]}}, "density": {"method": "The volume that VASP's r²SCAN+rVV10 gave after the learned potential's quench.", "known_error": "It was 4% from the measured density (root mean square) in 45 oxide glasses and dense films.", "g_per_cm3": 5.81}, "thermal_conductivity": {"method": "Calculated by the harmonic theory of Allen and Feldman, in r²SCAN+rVV10 without spin, by our plane-wave PAW DFT code. That relaxed the cell's atoms again at its volume, to 0.003 eV/Å, and found its force constants by perturbation theory, at 500 eV and Γ. They were interpolated to 4×4×4 wavevectors, with the long-ranged forces of the Born charges. A mode's diffusivity sums its couplings to the others by the heat flux, and we gave that sum's delta function a Gaussian's standard deviation of 1.2 meV, which is four spacings of the lower half of the modes. The modes have Bose–Einstein statistics, and the structure is frozen at every temperature. Anharmonicity, the long free paths of sound waves, any electrons' heat and a film's interfaces are left out.", "known_error": "It usually reads low, and it failed its check on films. For about 55 bulk oxide glasses at room temperature, it gave a median 0.8 of the measured value, and 0.65 to 1.1 for eight in ten. About a quarter of those were measured as diffusivities, which we multiplied by our own heat capacities. For 19 oxide and nitride films the median was 0.8 too, but that range was 0.5 to 1.6, and it predicted the changes between one laboratory's films no better than assuming none. In–Zn and In–Ga–Zn oxides read 0.45 to 0.75, and no oxide of Hf or Zr could be checked. Other temperatures are nearly unchecked, and the cold values can be much lower still, as Si₃N₄'s was at 100 K.", "at_300_k_w_per_m_k": 0.917, "along_x_y_and_z_at_300_k_w_per_m_k": [0.94, 0.901, 0.911], "by_temperature_w_per_m_k": {"100 K": 0.41, "150 K": 0.599, "200 K": 0.74, "250 K": 0.843, "300 K": 0.917, "400 K": 1.01, "500 K": 1.07, "600 K": 1.1}}, "dielectric_response": {"method": "Perturbation theory in r²SCAN+rVV10 by our DFT code, on a shifted 2×2×2 mesh, with the ions' part from the harmonic modes at Γ. One soft mode can dominate that part in a cell.", "known_error": "These weren't themselves checked against measurements. In 356 oxide cells both constants were a median 2% above those of a method in VASP, whose static constant erred by about 25% against measured oxides. That one was 1.6 to 1.8 times too high for five of nine films with much La or Zr, and only 0.4 to 0.6 of the four highest measured constants, those of Nb₂O₅, SrTa₂O₆, LaLuO₃ and a bismuth borate.", "electronic_dielectric_constant": 4.05, "static_dielectric_constant": 17.3, "mean_born_charges_e": {"Al": 3.12, "O": -2.3, "Ta": 5.75, "Zr": 4.94}}, "run_times": ["r²SCAN+rVV10 relaxation, perturbation theory with a field and Allen–Feldman sums in our DFT code (101 atoms): 491 s on 16 vCPUs (AMD EPYC)."]}